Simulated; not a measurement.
{"formula": "Bi5V2O12", "space_group": "C2", "property": "magnetic ordering temperature, exchange couplings and magnons", "method": {"name": "r²SCAN+U (U = 1 eV on V) fit to collinear orders' energies, with a classical Monte Carlo", "program": "The DFT code and UppASD 6.0.2", "known_error": "On oxides and fluorides with a U it was mostly too low, and came within a quarter of the measured ordering temperature for 7 of 9 in our first test but only 1 of 11 in a second, where it gave 0.1 to 2 times the measured one, and it was far too high for a ferromagnetic iodide."}, "notes": ["The couplings are from the energies of collinear orders, with the relaxed crystal held. 12 runs were made, in cells of up to 76 atoms. The k-meshes have 10 to 24 points.", "The Curie–Weiss temperature is much rougher than an ordering temperature, and can have the wrong sign where couplings compete.", "A coupling's neighbours are the number of such pairs that an atom of its first site has, on average.", "With the same couplings, quantum spins S would have mean-field and Curie–Weiss temperatures (S + 1)/S times as large as these classical ones.", "With a U the couplings and magnons may still be too strong. Classical spins order too low, which can hide that in the temperature.", "An element's sites are numbered as they come in the structure.", "The values leave out spin–orbit coupling.", "The remaining notes are on the crystal's structure and ground state.", "r²SCAN+U can choose the wrong magnetic order, or give one to a crystal that really has none.", "A U can give moments to a compound with one d electron that really has none, as it does the metal SrVO₃, and VO₂, whose ions really pair.", "With a U, an order of the d orbitals can distort a crystal far more than it really does."], "caution": "Some of these results are doubtful; see the notes after them.", "structure": {"cell": {"a": 12.527, "b": 6.048, "c": 7.433, "beta": 107.02}, "sites": [["Bi", "2a", 0, 0, 0], ["Bi", "4c", 0.1853, 0.4959, 0.8571], ["Bi", "4c", 0.1881, 0.4968, 0.33], ["V", "2b", 0, 0.2025, 0.5], ["V", "2b", 0, 0.7362, 0.5], ["O", "4c", 0.0006, 0.0115, 0.6774], ["O", "4c", 0.0015, 0.4975, 0.3229], ["O", "4c", 0.1473, 0.259, 0.0756], ["O", "4c", 0.1497, 0.2609, 0.574], ["O", "4c", 0.1513, 0.7445, 0.0753], ["O", "4c", 0.1517, 0.7477, 0.5772]], "relaxed_in": "r²SCAN+U (U = 1 eV on V)", "starting_structure": "a calculated one from the Alexandria database"}, "values": {"neel_temperature_K": 3.2, "mean_field_temperature_K": 8.0, "curie_weiss_temperature_K": -2.9, "model_keeps_the_order": true, "magnon_bandwidth_meV": 5.5, "fastest_magnon_speed_km_per_s": 3.2, "mean_spins_with_what_they_induce_μB": {"V2": 1.0}, "chief_couplings": [{"pair": "V2–V2", "distance_Å": 6.05, "neighbours": 2, "spins": "parallel", "J_meV": 0.33}, {"pair": "V2–V2", "distance_Å": 7.43, "neighbours": 2, "spins": "opposed", "J_meV": -0.7}]}, "ground_state": {"method": "r²SCAN+U", "program": "dft", "energy_above_hull_meV_per_atom": 79, "magnetic_order": "antiferromagnetic"}, "notes_on_the_results": {"notes": ["They are fitted to E = −Σ J e·e over pairs of unit vectors, so a positive J favours parallel spins. There are 4 couplings, out to 8.7 Å, which take in those of longer bonds. Of the couplings, 2 are too small to tell from none, and taken as none. The fit misses the energies by 0.10 meV per spin, where those energies span 2.0 meV per spin. So large a misfit could hide weak couplings that matter, so the results are rough.", "All of one atom's couplings add up to: V2 +2.07 meV. In such a sum each counts as positive where it favours this order. In the model, parallel spins lie 1.4 meV per spin above this order, with the structure held.", "In the model this order is stable against every small turn, so no spiral, canting or other order lies lower.", "In one direction its order has next to no stiffness, since its layers or chains are hardly coupled or since couplings cancel, and a lone layer or chain of such spins never quite orders. So the Monte Carlo's figure is only an estimate: the temperature at which the order spreads across the finite sample that was simulated, or across one of its layers. Whether and where the real crystal orders would depend on its anisotropy and on quantum fluctuations, which are left out.", "The magnons are from linear spin-wave theory without anisotropy. The long waves' speed in the slowest direction couldn't be settled.", "The remaining notes are on the crystal's structure and ground state.", "The crystal's relaxation began in space group C2/m with 19 atoms in the primitive cell, and didn't keep that symmetry."]}, "run_times": {"this_property": ["r²SCAN+U single point, 12 runs (spin-polarised): from 28 s (38 atoms, 24 k-points) to 1.7 min (76 atoms, 12 k-points) on 16 vCPUs (AMD EPYC), summing to 14 min.", "UppASD, classical Heisenberg Monte Carlo temperature scan with the model's ground state and spin waves (2 spins and 4 couplings per cell, supercells of some thousands of spins): 25 s on 16 vCPUs (AMD EPYC).", "Together these used 3.9 vCPU-hours."]}}